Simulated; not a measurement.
{"film": "amorphous In–Ga–Zn oxide (In:Ga:Zn = 2:3:1)", "defect": "a doubly ionised oxygen vacancy", "series": "Oxygen vacancies in whole cells of amorphous In–Ga–Zn oxides, from film to film", "method": "Plane-wave PAW DFT in our DFT code, at the one k-point (¼, ¼, ¼) and at the film's own fixed lattice. r²SCAN found the structures, with the middle of a smooth cutoff at 330 eV in the searches and then at 540 eV. HSE06, DD-PBE0 and HISS are single points at those structures, at 510 eV. DD-PBE0 has 1/ε∞ = 0.282 of exact exchange, by the film's calculated ε∞, and HISS is a double range-separated hybrid. An even number of electrons was relaxed without spin, and then tested for a lower magnetic state in r²SCAN, but not in the hybrids. \"HSE06, relaxed\" has each structure converged again in HSE06. The search alone was at the k-point (½, ½, ½). A site is named by the metals about its O in the perfect film. A vacancy's site is the O's place that is left over when all O are matched to those by the least movement. The vacancy was relaxed at every O, and again with each near O halfway into it. Further starts came from a learned potential, which relaxed nine hard shakes at every O, and annealed the 16 lowest sites for 16 ps at up to 900 K. The neutral vacancy was relaxed at every O and about the lowest ionised forms, with metals drawn together, but had no anneal of its own, which may raise the level. A neutral form counts only if it keeps its electrons, though one that gives them to the conduction band may lie lower. A minimum or a hop wasn't kept if its atoms that move over 0.5 Å (16 or more, for a neutral form) form a chain across the cell, and so join their own images. A glass can relax for good when it's disturbed. So at low or limiting minima the defect was undone and the film relaxed, and any gain of over 0.05 eV was added back there, and at each minimum that is nearer to that film than to the first. That test can miss a gain, so a low site may still owe some of its depth to one. It can also find a gain that a form hadn't taken, which puts that form too high. A vacancy's O was put back in its own place and in other holes, 24 of them for the lowest sites. A minimum's chain across the cell was counted from the first film. But once the search had ended, up to two refused minima of charge +2 were tested further, if they lay over 0.05 eV under the lowest and had no chain as counted from a film that had relaxed for good. Each was kept if it stayed that low after more tests for a gain, and also after allowing for its change against plain vacancies in a cell four times as large. A gain that those tests found was also added back at any kept minimum that is nearer to its film than to every earlier one. The table's energies are r²SCAN single points at 540 eV on the search's structures. An O's lowest minimum may also be one that the search for hops came upon, and the low sites were searched hardest. The cell's lowest were relaxed again at 540 eV. A linear fit of ours, of the hybrids' energies to interatomic distances, then picked any further minima of charge +2 that a hybrid might put under the lowest, and up to three of those were converged too. One was passed over if it lay in another relaxed film, or if its own or a neighbour's undoing showed a gain in r²SCAN, or by that fit one of over half its depth in a hybrid. No value is the fit's. A formation energy has the Fermi level at the same method's conduction edge, with the atoms at rest, counts O from ½O₂ and H from ½H₂, and has Kumagai and Oba's correction for a charge's images, as the mean over the cell's converged structures at that charge. The level is the Fermi level at which the lowest forms that were found at the two charges tie, wherever they lie in the cell. It's counted from that edge, so one in the gap is negative. Lengths, charges and harmonic wavenumbers are r²SCAN's. In, Ga and Zn count as bonded to O within 2.65, 2.35 and 2.5 Å, and to H within 2.45, 2.2 and 2.25. A bond to O is broken or made if it passes that by 0.15 Å on both sides.", "film's_making": "The film is modelled by 8 cubic, periodic and stoichiometric cells of 174 atoms, with no surface and no hydrogen of their own. A learned potential cooled each from a melt, at 10 K/ps from 1,900 to 700 K, at no pressure. r²SCAN relaxed the cells to zero pressure, though a cube keeps a shear stress of about 1 GPa, and aged them: it put a vacancy (neutral, and +2) or a proton at each O, or a hydride beside each metal atom, relaxed, undid that and relaxed again, and kept any form that was over 0.04 eV lower with no O–O or metal–metal bond. A wider search can still find lower ones. A sputtered or ALD film isn't made so, and its structure may differ.", "known_errors": "In six cells of different compositions, r²SCAN's search for the ionised vacancy went on with more starts at every O, about 65% more hops and a longer anneal at 1,000 K, which lowered the lowest site in two, by 0.05 and 0.15 eV (2 and 10% of the long-range barrier). None of those cells was of lowered density. A minimum that is nearer to several relaxed films than to the first takes the greatest of their gains, which may be too much. At the search's own sites every method takes r²SCAN's gain, which the lowest has in about a third of the cells. Some of a site's depth in a hybrid may be a gain of the film's that r²SCAN lacks. The remaining tests were of defects at single sites in such films. Forms in five compositions were relaxed again in cells eight times as large, in r²SCAN at the lower cutoff and with no new search. Some bare vacancies then gave their electrons to the band, and fell by 0.4 to 1.5 eV (30% of r²SCAN's gap or more), so the small cell can hold forms that a film wouldn't. They were all three neutral ones whose filled level lay within 0.3 eV of the conduction edge, three of 13 from there to 0.7, and seven of nine at +1 within 0.6, but none of 13 deeper forms. With electrons kept at the defect, 39 levels moved by 0.05 eV (root mean square; 4% of that gap), and 81 formation energies by 0.06, but 20 others, in which more than five atoms move over 0.5 Å, by 0.18 (15%). At the same structures, 16 r²SCAN levels differed in VASP by 0.04 eV, and 40 formation energies by 0.07 (root mean squares; 3 and 5% of the gap). From each method's conduction edge, 29 levels lay on average 0.57 eV higher in r²SCAN than in the RPA with G₀W₀'s edge, and 0.40 higher in HSE06 (19 and 14% of G₀W₀'s gap). DD-PBE0's and HISS's differed from the RPA's by 2 and 5% of it (root mean squares), though their gaps are 17% wider.", "lab_check": "We found no measured thermodynamic level or formation energy of this defect in an amorphous film, so those and their trends with composition are unchecked. In crystalline ZnO, each method makes the vacancy deep, with no stable +1 charge, as is observed. Its filled level's depth there was 32% (1.0 eV) less than its absorption peak's energy in HSE06, which misses our bar of 0.8 eV, and 9 to 11% less in DD-PBE0 and HISS. With no bar set, 53 neutral vacancies' filled levels in amorphous InGaZnO₄ were compared with the mean optical depths of states in two sorts of transistor, which were put down to vacancies only by comparison with DFT. On average HSE06's were 17 and 31% too shallow, DD-PBE0's 36 and 13% too deep, and HISS's within 15%. HSE06's gap of amorphous InGaZnO₄ is 21% under measured ones, and DD-PBE0's and HISS's are 8 to 9% over.", "cell": {"name": "cell 2", "atoms": "In24 Ga36 Zn12 O102", "side_Å": 12.98, "film's_density_g/cm³": 5.81, "defects_per_cm³": "5e+20"}, "table_in_r²SCAN": {"columns": "the O that was taken out and its metals; after a plain relaxation, the O whose place is vacant, the furthest move of an atom in Å and the energy; and the energy of the lowest minimum that was found with the first O's place vacant. Energies are in eV, over the table's lowest.", "rows": ["72 In2Ga 72 1.0 2.51 2.51", "73 InGa2Zn 73 0.4 2.69 2.69", "74 Ga3 74 1.5 2.05 2.04", "75 In2Ga 75 1.4 1.17 1.17", "76 InGaZn 76 1.2 2.00 1.99", "77 Ga3 77 0.9 3.66 3.33", "78 InGa2 78 0.9 0.94 0.94", "79 In2Ga 79 1.2 3.11 2.13", "80 InGaZn 80 1.1 2.49 2.49", "81 InGa2 81 1.5 1.95 1.95", "82 In4 82 0.8 2.63 2.63", "83 InGa2 83 0.7 3.20 3.20", "84 Ga3 84 1.1 1.22 1.18", "85 InGa2Zn 113 1.9 1.62 3.15", "86 In2Ga 86 0.6 1.48 0.95", "87 InGaZn 152 3.0 1.52 2.87", "88 Ga2Zn 88 0.8 1.34 1.34", "89 InGaZn 89 1.0 0.81 0.57", "90 In3Ga 93 1.7 0.70 1.99", "91 InGa2 91 1.0 1.33 1.13", "92 InGa2 92 0.7 2.39 1.94", "93 InGa2 93 0.9 0.70 0.57", "94 Ga2Zn2 94 0.6 2.86 2.60", "95 Ga2Zn 95 1.1 2.42 2.41", "96 InGa2 96 1.2 2.52 2.33", "97 InGa2 97 1.2 1.57 1.23", "98 InGa2 98 0.7 2.66 2.66", "99 Ga2Zn 99 1.0 1.58 1.01", "100 In2Ga2 100 0.4 2.52 2.52", "101 InGa 101 1.2 1.29 1.10", "102 InGaZn 102 0.9 2.01 1.50", "103 In3Ga 154 2.7 1.42 none", "104 In2Ga2 104 1.0 2.68 2.65", "105 Ga2Zn 105 1.0 2.14 2.14", "106 In2GaZn 106 0.7 1.87 1.87", "108 InGaZn2 108 0.9 1.50 0.99", "109 GaZn3 109 1.0 3.16 3.16", "110 InZn3 110 1.1 1.98 1.60", "111 Ga2Zn 111 1.6 1.08 1.05", "112 Ga3 112 0.8 3.66 3.31", "113 In4 113 1.1 1.62 1.45", "114 Ga2Zn 114 1.7 3.01 3.01", "115 In2Zn 115 0.5 2.83 2.69", "116 InGa2 116 1.5 2.31 2.31", "117 InGa2 117 1.1 1.56 1.56", "118 Ga3 118 1.6 1.08 1.05", "119 In2Ga 119 1.1 2.26 2.26", "120 Ga3 120 1.3 2.05 2.05", "121 InGa2 121 0.7 3.14 3.06", "122 In2Ga 122 1.5 2.56 2.55", "123 InGa2 123 1.2 1.53 1.20", "124 InGaZn2 124 1.4 2.51 2.20", "125 InGaZn2 108 2.0 1.26 1.68", "126 In3 126 0.7 3.36 3.03", "127 InGa2Zn 127 0.8 1.41 1.41", "128 InGaZn 128 0.7 3.26 3.22", "129 In2GaZn 129 0.8 2.48 2.46", "130 InGa3 130 1.1 2.05 1.53", "131 Ga2Zn 131 0.7 2.09 2.09", "132 InGaZn 132 1.2 1.75 1.75", "133 InGa2 133 1.5 1.64 1.64", "134 In2Ga2 134 0.8 2.29 2.09", "135 In3Ga 135 1.0 2.44 2.40", "136 Ga2Zn 136 1.0 1.36 0.96", "137 InGa2 137 1.3 1.56 1.33", "138 InGa2 138 1.2 2.42 2.21", "140 In2Ga2 172 1.9 0.00 1.25", "141 Ga2Zn 141 0.8 3.10 3.01", "142 InGa2 142 0.9 1.77 1.77", "143 InGaZn2 143 1.0 1.55 1.55", "144 In3 144 0.9 1.93 1.66", "145 InGa2 145 1.4 2.94 2.94", "146 Ga3 146 1.1 2.48 2.48", "147 In4 147 0.6 2.95 2.91", "148 InGa2 148 1.0 2.69 2.69", "149 In3Ga 149 1.0 3.38 3.38", "150 InGa2 150 1.3 2.26 2.26", "151 In2GaZn 151 1.4 1.89 1.80", "152 InGa2Zn 152 1.4 1.49 1.45", "153 In3 153 1.0 2.81 2.81", "154 In2GaZn 154 0.9 1.42 0.88", "155 InGa2 155 1.1 1.77 1.02", "156 InGaZn2 156 0.9 2.61 2.50", "157 In3Ga 144 2.5 1.80 none", "158 In2Ga 158 1.1 1.41 1.41", "159 Ga3 159 0.8 1.27 0.69", "160 In2Ga 160 0.8 1.59 1.59", "161 In2Ga2 161 1.4 2.28 2.28", "162 InGa2 162 0.8 2.93 2.93", "163 In2GaZn 163 1.0 1.13 0.93", "165 In3Zn 165 1.6 3.20 3.20", "166 InGa2 166 1.1 3.33 2.81", "167 InGa2Zn 167 1.1 2.35 2.35", "168 In2GaZn 172 2.4 0.00 none", "170 In2Ga 160 2.4 1.59 2.56", "171 In2GaZn 151 1.8 2.88 none", "172 Ga3 172 0.6 0.00 0.00", "173 InGa2 88 2.1 1.50 3.39"], "after_a_plain_relaxation": {"mean_eV": 2.05, "standard_deviation_eV": 0.79, "mean_by_metals_eV": {"In2GaZn": "1.76 at 9 sites", "InGaZn2": "1.89 at 5 sites", "InGa2Zn": "1.91 at 5 sites", "Ga3": "1.94 at 9 sites", "In3Ga": "1.95 at 5 sites", "In2Ga2": "1.95 at 5 sites", "In2Ga": "1.96 at 9 sites", "Ga2Zn": "2.01 at 9 sites", "InGaZn": "2.06 at 8 sites", "InGa2": "2.11 at 25 sites", "In4": "2.40 at 3 sites", "In3": "2.70 at 3 sites"}}}, "cell's_gap_eV": {"r²SCAN": 1.59, "HSE06": 2.67, "DD-PBE0": 3.68, "HISS": 3.64, "HSE06, relaxed": 2.68}, "lowest_at_charge_+2": [{"site": "O 172 (Ga3)", "its_metals_in_the_perfect_film_(and_how_many_O_each_has)": "Ga at 1.89 Å (5 O), Ga at 1.92 Å (5 O), Ga at 1.95 Å (5 O)", "film's_change": {"furthest_move": "O by 0.62 Å", "move_over_0.5_Å": "1 O", "bonds_broken": "2 In–O"}, "atoms_within_3.5_Å_xyz": "O -0.62 -1.67 0.52; Ga -1.43 -1.11 -1.10; Ga -0.49 -0.63 2.07; O -0.30 -0.21 -2.26; Ga 1.40 1.71 -0.63; O 2.17 0.07 -0.97; O 0.48 2.46 0.75; O 1.04 0.36 2.44; O -2.86 -0.20 -0.47; O -1.49 0.88 2.35; Zn 1.44 -1.17 -2.35; Ga -0.03 2.04 2.51; O 0.55 2.48 -2.15; In 3.32 -1.03 0.38", "formation_energy_eV": {"r²SCAN": 1.65, "HSE06": 1.77, "DD-PBE0": 2.64, "HISS": 2.64}}, {"site": "O 172 (Ga3)", "its_metals_in_the_perfect_film_(and_how_many_O_each_has)": "Ga at 1.89 Å (5 O), Ga at 1.92 Å (5 O), Ga at 1.95 Å (5 O)", "film's_change": {"furthest_move": "O by 0.61 Å", "move_over_0.5_Å": "2 O and 1 Zn", "bonds_broken": "2 In–O and 1 Zn–O", "bonds_made": "1 Zn–O"}, "atoms_within_3.5_Å_xyz": "O -0.63 -1.71 0.52; Ga -1.44 -1.15 -1.10; Ga -0.49 -0.65 2.06; Ga 1.39 1.68 -0.64; O -0.29 -0.24 -2.24; O 2.18 0.05 -0.97; O 0.47 2.42 0.74; O 1.02 0.34 2.44; O -1.51 0.85 2.33; O -2.86 -0.22 -0.49; Zn 1.44 -1.20 -2.35; Ga -0.05 2.02 2.50; O 0.54 2.45 -2.16", "formation_energy_eV": {"r²SCAN": 1.66, "HSE06": 1.8, "DD-PBE0": 2.68}, "notes": ["Converging it again in HSE06 moved an atom by 0.5 Å, to the same structure as another site, so the two count once in relaxed HSE06."]}, {"site": "O 172 (Ga3)", "its_metals_in_the_perfect_film_(and_how_many_O_each_has)": "Ga at 1.89 Å (5 O), Ga at 1.92 Å (5 O), Ga at 1.95 Å (5 O)", "film's_change": {"furthest_move": "In by 1.77 Å", "move_over_0.5_Å": "2 In, 3 Ga, 1 Zn and 4 O", "bonds_broken": "4 In–O, 3 Ga–O and 2 Zn–O", "bonds_made": "3 In–O, 4 Ga–O and 1 Zn–O"}, "atoms_within_3.5_Å_xyz": "O -0.69 -1.78 0.68; Ga -1.51 -1.16 -0.94; O -0.46 -0.22 -2.14; O 2.05 -0.02 -0.83; Ga 1.40 1.67 -0.56; Ga -0.47 -0.72 2.21; O 0.55 2.46 0.87; O 1.07 0.28 2.46; Zn 1.26 -1.22 -2.18; O -2.91 -0.23 -0.30; O -1.46 0.80 2.45; O 0.54 2.42 -2.07; Ga -0.02 1.95 2.59; In 3.30 -1.07 0.42", "formation_energy_eV": {"r²SCAN": 1.68}, "notes": ["Here or in a minimum beside it the film itself has relaxed for good, for which 0.41 eV, from the search, was added to every method's energy."]}, {"site": "O 172 (Ga3)", "its_metals_in_the_perfect_film_(and_how_many_O_each_has)": "Ga at 1.89 Å (5 O), Ga at 1.92 Å (5 O), Ga at 1.95 Å (5 O)", "film's_change": {"furthest_move": "In by 1.76 Å", "move_over_0.5_Å": "2 In, 3 Ga, 4 O and 1 Zn", "bonds_broken": "3 In–O, 3 Ga–O and 1 Zn–O", "bonds_made": "3 In–O, 4 Ga–O and 1 Zn–O"}, "formation_energy_eV": {"r²SCAN": 1.69}, "notes": ["Converging it again in HSE06 moved an atom by 0.6 Å, to the same structure as another site, so the two count once in relaxed HSE06.", "Here or in a minimum beside it the film itself has relaxed for good, for which 0.41 eV, from the search, was added to every method's energy."]}], "lowest_at_charge_0,_from_222_starts": [{"site": "O 172 (Ga3)", "trapped_electrons": {"of_the_highest_filled_level": "In with 3 O has 21% (and gains 0.62 e), In with 5 O has 18% (and gains 0.43 e)", "closest_of_those_metals": "In–In at 2.79 Å, against 4.51 in the perfect film"}, "film's_change": {"furthest_move": "In by 1.65 Å", "move_over_0.5_Å": "1 In, 3 O and 1 Zn", "bonds_broken": "4 In–O and 1 Zn–O", "bonds_made": "1 Zn–O"}, "atoms_within_3.5_Å_xyz": "O -0.58 -1.60 0.50; Ga -1.38 -1.05 -1.11; O -0.21 -0.18 -2.23; Ga -0.51 -0.63 2.10; Ga 1.41 1.69 -0.64; O 2.23 0.08 -0.96; O 0.49 2.44 0.75; O 1.01 0.36 2.50; O -2.84 -0.16 -0.51; O -1.51 0.88 2.30; Zn 1.52 -1.17 -2.35; Ga -0.06 2.05 2.51; O 0.55 2.49 -2.14", "formation_energy_eV": {"r²SCAN": 2.62, "HSE06": 2.26, "DD-PBE0": 2.3, "HISS": 2.5, "HSE06, relaxed": 2.25}}, {"site": "O 172 (Ga3)", "trapped_electrons": {"of_the_highest_filled_level": "In with 3 O has 21% (and gains 0.62 e), In with 5 O has 18% (and gains 0.44 e)", "closest_of_those_metals": "In–In at 2.79 Å, against 4.51 in the perfect film"}, "film's_change": {"furthest_move": "In by 1.65 Å", "move_over_0.5_Å": "1 In, 3 O and 1 Zn", "bonds_broken": "4 In–O and 1 Zn–O", "bonds_made": "1 Zn–O"}, "atoms_within_3.5_Å_xyz": "O -0.59 -1.60 0.51; Ga -1.39 -1.05 -1.10; O -0.22 -0.18 -2.23; Ga -0.52 -0.63 2.10; Ga 1.40 1.70 -0.64; O 2.22 0.08 -0.96; O 0.48 2.44 0.75; O 1.00 0.36 2.50; O -2.85 -0.15 -0.50; O -1.53 0.88 2.31; Zn 1.50 -1.17 -2.35; Ga -0.07 2.05 2.51; O 0.54 2.49 -2.14", "formation_energy_eV": {"r²SCAN": 2.62, "HSE06": 2.26, "DD-PBE0": 2.3, "HISS": 2.5, "HSE06, relaxed": 2.25}}], "level_(+2/0)_from_the_conduction_edge_eV": {"r²SCAN": 0.48, "HSE06": 0.25, "DD-PBE0": -0.16, "HISS": -0.02, "HSE06, relaxed": 0.22}, "methods_agree_on_its_sign": false, "notes": ["The defect was undone at 59 minima of charge +2, and gains of up to 0.42 eV were added back at 77 of all 551."], "run_times": ["rough r²SCAN relaxations of a search, in our DFT code, 95 runs (173 to 174 atoms): 63 to 2,180 s each on 4 vCPUs (AMD EPYC, Intel Xeon).", "relaxations with a learned potential, and not DFT, 2 runs (173 atoms): 103 to 110 s each on one shared H100.", "anneals by molecular dynamics, and relaxations with a learned potential, and not DFT, 2 runs (173 atoms): 320 to 361 s each on one shared H100.", "r²SCAN single points at the search's sites, with the search for lower states, in our DFT code, 7 runs (173 atoms): 3,185 to 7,219 s each on 8 vCPUs (AMD EPYC, Intel Xeon).", "rough r²SCAN relaxations of a search, in our DFT code, 28 runs (173 atoms): 275 to 1,647 s each on 8 vCPUs (AMD EPYC, Intel Xeon).", "r²SCAN relaxation and single point, in our DFT code, 8 runs (173 to 174 atoms): 306 to 639 s each on 8 vCPUs (AMD EPYC, Intel Xeon).", "single points in HSE06, DD-PBE0, HISS, with the search for lower states, in our DFT code, 15 runs (173 atoms): 39 to 70 s each on one H100.", "HSE06 relaxation and single point, in our DFT code, 5 runs (173 atoms): 24 to 39 s each on one H100.", "single points in HSE06, DD-PBE0, HISS, with the search for lower states, in our DFT code, 5 runs (173 to 174 atoms): 866 to 1,868 s each on 16 vCPUs (AMD EPYC, Intel Xeon).", "HSE06 relaxation and single point, in our DFT code, 3 runs (173 to 174 atoms): 551 to 1,232 s each on 16 vCPUs (Intel Xeon).", "single points in r²SCAN, HSE06, DD-PBE0, HISS, with the search for lower states, in our DFT code (174 atoms): 2,889 s on 32 vCPUs (AMD EPYC).", "single points in HSE06, with the search for lower states, in our DFT code (174 atoms): 39 s on one H100.", "the whole cell's rough r²SCAN force constants, by finite differences, in our DFT code, 11 runs (173 atoms): 8,638 to 16,013 s each on 4 vCPUs (AMD EPYC, Intel Xeon).", "the whole cell's rough r²SCAN force constants, by finite differences, in our DFT code, 6 runs (173 atoms): 134 to 189 s each on one H100.", "r²SCAN saddle search and single point, in our DFT code, 12 runs (173 atoms): 201 to 818 s each on 8 vCPUs (AMD EPYC, Intel Xeon).", "HSE06 saddle search and single point, in our DFT code, 7 runs (173 atoms): 30 to 59 s each on one H100.", "HSE06 saddle search and single point, in our DFT code, 5 runs (173 atoms): 808 to 1,857 s each on 16 vCPUs (AMD EPYC, Intel Xeon).", "the molecule O₂ in each method, in our DFT code (2 atoms): 42 s on one H200."]}